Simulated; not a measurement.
{"formula": "PbVWO6", "space_group": "C2", "property": "electric field gradients and quadrupole couplings", "method": {"name": "r²SCAN+U (U = 1 eV on V and 3 eV on W)", "program": "dft", "known_error": "In our tests on 74 crystals, none a known magnet or with a U, 83 quadrupole couplings lay typically 10% from the measured ones, but small ones can be far off, and in four salts with nearly degenerate d orbitals Fe's Mössbauer splittings were mostly 1.6 to 3 times too large."}, "notes": ["The gradients are for atoms at rest. Vzz is the tensor's principal value of largest size. A coupling is the size of eQVzz/h, for the isotope's tabulated quadrupole moment Q (Stone, IAEA, INDC(NDS)-0833, 2021). A site's number counts its element's sites in the structure's order.", "Spin–orbit coupling is left out, which can move the gradients at and beside Pb and W. In our tests it moved some heavy elements' by next to nothing, and Bi's in Bi₂Se₃ by over half.", "We haven't compared a gradient at Pb and W with measurement, so the known error doesn't cover it.", "The gradients are those of the magnetic state, whose order, uneven filling of the orbitals or slight distortion can give a site a gradient or an asymmetry that the structure's symmetry forbids. Where it makes a site's atoms differ, the largest is given. An NQR line leaves out the hyperfine field of that order, which would split it.", "The remaining notes are on the crystal's structure and ground state.", "r²SCAN+U can choose the wrong magnetic order, or give one to a crystal that really has none.", "A U can give moments to a compound with one d electron that really has none, as it does the metal SrVO₃, and VO₂, whose ions really pair."], "caution": "Some of these results are doubtful; see the notes after them.", "values": {"sites": {"Pb": {"Vzz_1e21_V_per_m2": -7.76, "asymmetry": 0.3}, "V": {"Vzz_1e21_V_per_m2": 5.07, "asymmetry": 0.25, "Vzz_axis": "towards a neighbouring O", "isotope": "51V", "quadrupole_coupling_size_MHz": 6.37, "highest_NQR_line_MHz": 1.36}, "W": {"Vzz_1e21_V_per_m2": -17.0, "asymmetry": 0.43}, "O1": {"Vzz_1e21_V_per_m2": -1.63, "asymmetry": 0.75, "isotope": "17O", "quadrupole_coupling_size_MHz": 1.01, "highest_NQR_line_MHz": 0.279}, "O2": {"Vzz_1e21_V_per_m2": -2.77, "asymmetry": 0.7, "isotope": "17O", "quadrupole_coupling_size_MHz": 1.71, "highest_NQR_line_MHz": 0.476}, "O3": {"Vzz_1e21_V_per_m2": 1.29, "asymmetry": 0.81, "isotope": "17O", "quadrupole_coupling_size_MHz": 0.798, "highest_NQR_line_MHz": 0.218}}}, "structure": {"cell": {"a": 5.078, "b": 9.065, "c": 5.338, "beta": 91.36}, "sites": [["Pb", "2a", 0, 0, 0], ["V", "2b", 0, 0.3328, 0.5], ["W", "2b", 0, 0.658, 0.5], ["O", "4c", 0.1162, 0.4967, 0.2999], ["O", "4c", 0.1955, 0.1852, 0.2929], ["O", "4c", 0.1981, 0.7996, 0.3031]], "relaxed_in": "r²SCAN+U (U = 1 eV on V and 3 eV on W)", "starting_structure": "a calculated one from the Alexandria database"}, "ground_state": {"method": "r²SCAN+U", "program": "dft", "energy_above_hull_meV_per_atom": 43, "magnetic_order": "ferromagnetic", "kind_of_order_is_decided_in_this_method": false}, "notes_on_the_results": {"notes": ["By Löwdin's projections, V's d orbitals hold 3.14 electrons, and dxy + dx²−y² − (dxz + dyz)/2 − dz² is +0.58, with z along the axis of Vzz. These counts move charge from anions to cations, so they compare only between sites with like neighbours, and to about 0.03 electron. A positive imbalance makes Vzz more positive, but uneven p orbitals, which aren't counted, often outweigh it.", "Where the asymmetry is near 1, Vzz's sign and axis say little.", "The remaining notes are on the crystal's structure and ground state.", "The magnetic order is undecided, since the lowest states are too close to rank with confidence.", "The gap depends on the order: in r²SCAN+U and on the same k-points, another state, with opposed spins and no net moment, has a gap that is 0.18 eV wider.", "The electrons with a U may settle in several states, and this is the lowest that a search found in this cell."]}, "run_times": {"this_property": ["r²SCAN+U single point with electric field gradients (9 atoms, 384 k-points, spin-polarised): 31 s on 16 vCPUs (Intel Xeon).", "r²SCAN+U single point (9 atoms, 384 k-points, spin-polarised): 33 s on 16 vCPUs (Intel Xeon).", "Together these used 17 vCPU-minutes."]}}